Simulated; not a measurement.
{"series": "Ru adatoms on Ni(111), under strain", "what_changes": "the biaxial strain", "about": "These values are gathered from the members' own records, and the series may have further members that aren't given here. A pair of members is compared in the methods that have both. The methods disagree on it if two put it in opposite orders, each by more than any stated margin, and it's otherwise too close to tell if one is within that margin. Signs are counted likewise. A percentage is null where the mean size is within the margin. Agreement between methods doesn't show that they're right.", "quantities": [{"quantity": "barrier for hopping, in the easiest direction, in eV", "methods_and_checks": [{"for": ["3% of biaxial compression", "1.5% of biaxial compression", "1.5% of biaxial tension", "3% of biaxial tension"], "about": "Plane-wave PAW in the DFT code. Sites and paths were searched on a learned potential that was corrected to each member's first method, and were converged in every semilocal one, while any hybrid's values are single points. A barrier for hopping is the highest saddle on the lowest route that was found from the adatom's lowest site to a copy of it, less that site's energy. On flat faces, mostly of metals, r²SCAN+rVV10's barriers have a median error of 26% against 87 measurements, which misses our mark of 20%. No strained, capped, alloyed or partly covered metal was among them."}, {"for": ["no strain"], "about": "Plane-wave PAW in the DFT code. Sites and paths were searched on a learned potential that was corrected to each member's first method, and were converged in every semilocal one, while any hybrid's values are single points. A barrier for hopping is the highest saddle on the lowest route that was found from the adatom's lowest site to a copy of it, less that site's energy. On flat faces, mostly of metals, r²SCAN+rVV10's barriers have a median error of 26% against 87 measurements, which misses our mark of 20%."}], "members": [{"member": "3% of biaxial compression", "RPBE": 0.037, "r²SCAN+rVV10": 0.042}, {"member": "1.5% of biaxial compression", "RPBE": 0.06, "r²SCAN+rVV10": 0.066}, {"member": "no strain", "RPBE": 0.075, "r²SCAN+rVV10": 0.083}, {"member": "1.5% of biaxial tension", "RPBE": 0.087, "r²SCAN+rVV10": 0.098}, {"member": "3% of biaxial tension", "RPBE": 0.097, "r²SCAN+rVV10": 0.108}], "agreement": {"margin": 0.02, "r²SCAN+rVV10 against RPBE": {"on_each_member's_sign": {"agree": 5, "disagree": 0}, "on_each_pair's_order": {"agree": 7, "disagree": 0, "too_close_to_tell": 3}, "mean_difference": 0.0082, "mean_absolute_difference_as_percent_of_the_mean_size": 11.5, "mean_absolute_difference_in_changes_between_members_as_percent_of_their_mean_size": 11.6}}}, {"quantity": "adsorption energy, in eV", "methods_and_checks": ["Plane-wave PAW in the DFT code. Sites and paths were searched on a learned potential that was corrected to each member's first method, and were converged in every semilocal one, while any hybrid's values are single points. An adsorption energy is from the clean slab and the free atom, and is negative where the atom binds. Against 26 measured adsorption energies of metal atoms, nearly all on metals, r²SCAN+rVV10's median error is 26% (0.53 eV; always guessing the measured median gives 15%), and it binds too strongly in 21. That misses our mark of 10%."], "members": [{"member": "3% of biaxial compression", "RPBE": -3.904, "r²SCAN+rVV10": -4.514}, {"member": "1.5% of biaxial compression", "RPBE": -3.938, "r²SCAN+rVV10": -4.569}, {"member": "no strain", "RPBE": -3.971, "r²SCAN+rVV10": -4.623}, {"member": "1.5% of biaxial tension", "RPBE": -4.008, "r²SCAN+rVV10": -4.659}, {"member": "3% of biaxial tension", "RPBE": -4.047, "r²SCAN+rVV10": -4.672}], "agreement": {"margin": 0.02, "r²SCAN+rVV10 against RPBE": {"on_each_member's_sign": {"agree": 5, "disagree": 0}, "on_each_pair's_order": {"agree": 9, "disagree": 0, "too_close_to_tell": 1}, "mean_difference": -0.634, "mean_absolute_difference_as_percent_of_the_mean_size": 16.0, "mean_absolute_difference_in_changes_between_members_as_percent_of_their_mean_size": 30.9}}}]}